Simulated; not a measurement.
{"formula": "NaCaSb", "space_group": "P-62m", "property": "electric field gradients and quadrupole couplings", "method": {"name": "r²SCAN+rVV10", "program": "dft", "known_error": "In our tests on 74 crystals, 83 quadrupole couplings of various elements lay typically 10% from the measured ones, and within 25% four times in five, though small ones can be far off."}, "notes": ["The gradients are for atoms at rest. Vzz is the tensor's principal value of largest size. A coupling is the size of eQVzz/h, for the isotope's tabulated quadrupole moment Q (Stone, IAEA, INDC(NDS)-0833, 2021). A site's number counts its element's sites in the structure's order.", "Spin–orbit coupling is left out, which can move the gradients at and beside Sb. In our tests it moved some heavy elements' by next to nothing, and Bi's in Bi₂Se₃ by over half.", "The remaining notes are on the crystal's structure and ground state.", "The gap in r²SCAN+rVV10 is typically 20 to 30% too narrow, by our tests.", "With spin–orbit coupling a gap in r²SCAN+rVV10 is usually too narrow, so it needn't be nearer the real one than the gap without."], "values": {"sites": {"Na": {"Vzz_1e21_V_per_m2": -0.39, "asymmetry": 0.61, "isotope": "23Na", "quadrupole_coupling_size_MHz": 0.98, "highest_NQR_line_MHz": 0.52}, "Ca": {"Vzz_1e21_V_per_m2": 1.75, "asymmetry": 0.12, "isotope": "43Ca", "quadrupole_coupling_size_MHz": 1.73, "highest_NQR_line_MHz": 0.37}, "Sb1": {"Vzz_1e21_V_per_m2": -13.1, "asymmetry": 0.0, "Vzz_axis": "along c", "isotope": "121Sb", "quadrupole_coupling_size_MHz": 172, "highest_NQR_line_MHz": 51.5}, "Sb2": {"Vzz_1e21_V_per_m2": 2.04, "asymmetry": 0.0, "Vzz_axis": "along c", "isotope": "121Sb", "quadrupole_coupling_size_MHz": 26.8, "highest_NQR_line_MHz": 8.05}}}, "structure": {"cell": {"a": 7.962, "c": 4.675}, "sites": [["Na", "3f", 0.2433, 0, 0], ["Ca", "3g", 0.5844, 0, 0.5], ["Sb", "1b", 0, 0, 0.5], ["Sb", "2c", "1/3", "2/3", 0]], "relaxed_in": "r²SCAN+rVV10", "starting_structure": "a calculated one from the Open Quantum Materials Database"}, "ground_state": {"method": "r²SCAN+rVV10", "program": "dft", "energy_above_hull_meV_per_atom": 0, "magnetic_order": "none"}, "notes_on_the_results": {"notes": ["By Löwdin's projections, Sb1's p orbital along the axis of Vzz holds 1.61 electrons, and the two across it 1.50 each on average; Sb2's p orbital along the axis of Vzz holds 1.47 electrons, and the two across it 1.50 each on average. These counts move charge from anions to cations, so they compare only between sites with like neighbours, and to about 0.03 electron. In our tests an imbalance of under 0.2 electron followed the gradient poorly."]}, "run_times": {"this_property": ["r²SCAN+rVV10 single point with electric field gradients (9 atoms, 200 k-points): 13 s on 4 vCPUs (AMD EPYC).", "r²SCAN+rVV10 single point (9 atoms, 200 k-points): 30 s on 4 vCPUs (Intel Xeon).", "Together these used 2.9 vCPU-minutes."]}}